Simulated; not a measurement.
{"title": "The residual resistivity of amorphous Cu65O35", "composition, at.%": {"Cu": 65.0, "O": 35.0}, "series": ["The residual resistivity of amorphous Cu–O"], "method": "The Kubo–Greenwood formula, summed by our own script on the levels and velocities of plane-wave PAW DFT in VASP 6.6.1, in r²SCAN, PBEsol and LDA, all on structures that PBEsol relaxed at 520 eV on 2×2×2 k-points. Each method has one self-consistent run on each cell, on 8 other inequivalent k-points, at 400 eV, with a Gaussian smearing of 0.1 eV and the PBE PAW datasets O and Cu. The runs have no spin, and no moments were tried. A periodic cell conducts perfectly by itself, so each one's conductivity, as a mean over directions, was summed with an added scattering rate η of 0.1 to 0.5 eV (a Lorentzian's half width), and fitted to 1/(ρ + aη) + cη. The result is the cells' mean ρ, and the extrapolation is our own. The atoms are at rest, so it leaves out phonons, as well as grain boundaries, surfaces, spin–orbit coupling and localisation beyond the cell.", "structures found by": "Three glasses of 140 atoms in a cube were quenched on the learned potential PET-MAD-XS, which has no spin, with every mass set to 40 u. Each random packing was held at 2400 K for 4 ps, cooled to 720 K at a fixed volume, in 20 ps, and then further at zero pressure. The learned potential PET-MAD relaxed its atoms, and PBEsol then relaxed those and its volume. That is a far faster quench than any real one, and a deposited film may be less dense, differently ordered, partly crystalline or of several phases.", "our tests": "We haven't tested the size of the glass's cell, or the speed of its quench.", "lab check": "This method missed its lab check on glasses. r²SCAN (or PBEsol, for one with moments) was off by a factor of 1.5 on average, where our limit for passing is 1.35, against the measured resistivities of 14 amorphous alloys of transition metals with Si, Al or N. It was too low for 12 of them, and sevenfold too low for the richest in Si. It also put two of Ti with Si in the wrong order, among three pairs that differ only in composition. All were of two elements, only one had N, and none had Cu, Ru, Rh, Ir, B, C, O or two transition metals.", "doubts": ["Some of these results are doubtful; see the notes after them."], "results": {"r²SCAN": {"the residual resistivity, in µΩ·cm": 645, "the same from each cell alone, µΩ·cm": [544, 611, 779], "the same from η of 0.2 to 0.6 eV, µΩ·cm": 648, "states at the Fermi level, per eV and atom": 0.54}, "PBEsol": {"the residual resistivity, in µΩ·cm": 599, "the same from each cell alone, µΩ·cm": [509, 568, 719], "the same from η of 0.2 to 0.6 eV, µΩ·cm": 606, "states at the Fermi level, per eV and atom": 0.57}, "LDA": {"the residual resistivity, in µΩ·cm": 602, "the same from each cell alone, µΩ·cm": [513, 571, 722], "the same from η of 0.2 to 0.6 eV, µΩ·cm": 609, "states at the Fermi level, per eV and atom": 0.57}}, "the methods' range, as % of their mean": 7, "each element's rough share of the states at the Fermi level within the atoms' spheres, in r²SCAN, %": {"Cu": 79, "O": 21}, "the relaxed cells, in PBEsol": {"density, g/cm³": 6.22, "shortest and typical distance from an atom of the first element to the nearest of the second, Å": {"O–O": [2.58, 2.89], "O–Cu": [1.79, 1.83], "Cu–Cu": [2.34, 2.52]}}, "the first cell": {"vectors, Å": [[12.08, 0.0, 0.0], [0.0, 12.08, 0.0], [0.0, 0.0, 12.08]], "atoms, Å": [["O", 10.7, 9.39, 9.99], ["O", 1.29, 8.33, 3.61], ["O", 4.72, 6.13, 11.63], ["O", 4.43, 2.71, 1.22], ["O", 0.81, 6.22, 11.14], ["O", 3.88, 3.99, 8.71], ["O", 8.67, 0.32, 9.18], ["O", 8.5, 3.41, 3.64], ["O", 8.06, 1.78, 0.45], ["O", 8.23, 3.8, 7.31], ["O", 5.77, 11.11, 11.81], ["O", 11.71, 10.73, 6.72], ["O", 8.87, 10.16, 1.78], ["O", 5.26, 8.5, 5.19], ["O", 3.35, 8.7, 11.68], ["O", 2.52, 0.29, 0.89], ["O", 5.37, 9.63, 2.56], ["O", 0.14, 7.58, 7.19], ["O", 8.01, 6.13, 5.03], ["O", 4.97, 3.2, 4.79], ["O", 9.14, 7.08, 8.41], ["O", 5.97, 5.81, 7.1], ["O", 9.22, 12.05, 3.94], ["O", 3.81, 6.36, 3.16], ["O", 0.71, 1.58, 8.69], ["O", 10.05, 1.0, 6.78], ["O", 11.93, 0.31, 3.46], ["O", 3.44, 1.25, 6.29], ["O", 11.59, 4.98, 7.97], ["O", 11.07, 2.5, 1.95], ["O", 10.06, 9.16, 5.03], ["O", 5.18, 1.64, 9.85], ["O", 3.45, 7.9, 8.7], ["O", 5.64, 0.26, 3.7], ["O", 8.03, 10.22, 6.88], ["O", 6.42, 5.7, 1.79], ["O", 6.6, 4.48, 10.51], ["O", 9.4, 5.64, 11.8], ["O", 7.79, 8.09, 11.78], ["O", 10.76, 6.27, 3.63], ["O", 5.5, 10.89, 8.16], ["O", 2.09, 11.62, 9.89], ["O", 10.12, 2.46, 10.19], ["O", 0.27, 3.3, 5.19], ["O", 2.36, 10.41, 6.39], ["O", 10.82, 12.06, 11.45], ["O", 0.31, 9.44, 1.2], ["O", 2.36, 5.53, 5.72], ["O", 1.43, 3.37, 11.32], ["Cu", 9.43, 5.01, 3.38], ["Cu", 11.7, 8.76, 4.3], ["Cu", 11.17, 6.1, 11.78], ["Cu", 6.36, 6.99, 11.58], ["Cu", 7.41, 4.02, 8.96], ["Cu", 2.27, 11.03, 8.14], ["Cu", 6.75, 9.55, 11.81], ["Cu", 1.97, 4.05, 4.43], ["Cu", 7.25, 2.16, 7.13], ["Cu", 4.26, 10.95, 3.51], ["Cu", 4.7, 4.86, 10.2], ["Cu", 4.38, 9.45, 8.33], ["Cu", 4.16, 11.78, 0.34], ["Cu", 7.15, 5.95, 3.43], ["Cu", 9.12, 6.41, 10.11], ["Cu", 12.06, 0.17, 7.7], ["Cu", 2.18, 1.53, 7.59], ["Cu", 4.53, 0.17, 7.3], ["Cu", 2.57, 11.9, 5.11], ["Cu", 7.26, 3.18, 11.59], ["Cu", 11.66, 9.47, 11.58], ["Cu", 0.92, 9.17, 6.54], ["Cu", 0.2, 5.77, 9.48], ["Cu", 6.41, 7.03, 5.53], ["Cu", 2.53, 0.43, 2.79], ["Cu", 2.77, 10.18, 10.79], ["Cu", 8.99, 7.67, 4.95], ["Cu", 9.86, 11.09, 0.61], ["Cu", 3.81, 9.49, 5.71], ["Cu", 1.74, 7.53, 8.13], ["Cu", 8.59, 0.78, 5.6], ["Cu", 4.79, 2.25, 11.55], ["Cu", 2.57, 3.52, 9.9], ["Cu", 0.15, 3.26, 8.22], ["Cu", 7.98, 5.51, 0.86], ["Cu", 0.76, 5.54, 6.72], ["Cu", 9.64, 4.06, 10.89], ["Cu", 9.5, 10.04, 3.5], ["Cu", 2.85, 3.11, 2.31], ["Cu", 1.01, 1.74, 4.14], ["Cu", 4.25, 6.34, 1.34], ["Cu", 3.45, 2.03, 4.46], ["Cu", 11.58, 4.84, 4.5], ["Cu", 4.35, 4.72, 3.87], ["Cu", 9.96, 1.78, 8.45], ["Cu", 6.64, 3.24, 3.96], ["Cu", 7.12, 9.98, 2.15], ["Cu", 0.43, 11.92, 10.7], ["Cu", 7.58, 6.33, 7.82], ["Cu", 2.04, 10.09, 3.6], ["Cu", 5.56, 11.05, 9.98], ["Cu", 8.29, 2.47, 2.1], ["Cu", 1.89, 7.02, 4.73], ["Cu", 9.64, 10.83, 9.4], ["Cu", 11.2, 1.31, 0.59], ["Cu", 1.9, 1.8, 0.07], ["Cu", 4.75, 8.0, 3.3], ["Cu", 4.32, 9.16, 1.1], ["Cu", 8.94, 0.94, 11.02], ["Cu", 11.3, 8.27, 8.63], ["Cu", 8.5, 8.7, 7.84], ["Cu", 7.45, 0.1, 3.53], ["Cu", 11.81, 5.81, 2.16], ["Cu", 2.13, 5.56, 2.53], ["Cu", 6.05, 1.01, 5.44], ["Cu", 12.01, 11.49, 5.06], ["Cu", 10.23, 1.21, 2.99], ["Cu", 11.09, 2.29, 6.01], ["Cu", 8.61, 3.53, 5.5], ["Cu", 3.56, 0.71, 9.82], ["Cu", 0.5, 3.5, 2.35], ["Cu", 5.53, 4.24, 6.22], ["Cu", 1.59, 10.77, 0.89], ["Cu", 5.07, 1.41, 2.38], ["Cu", 1.14, 7.73, 1.76], ["Cu", 1.91, 7.59, 11.56], ["Cu", 9.2, 8.77, 10.88], ["Cu", 11.88, 10.77, 2.5], ["Cu", 6.7, 9.44, 5.88], ["Cu", 9.88, 10.46, 6.67], ["Cu", 6.97, 1.09, 9.46], ["Cu", 4.67, 6.76, 7.94], ["Cu", 9.9, 4.35, 7.73], ["Cu", 11.87, 2.79, 10.7], ["Cu", 6.83, 0.45, 0.23], ["Cu", 5.65, 4.05, 1.61], ["Cu", 5.14, 2.62, 8.12], ["Cu", 3.11, 4.83, 7.26], ["Cu", 1.2, 4.87, 0.49], ["Cu", 4.07, 7.27, 10.34], ["Cu", 7.06, 11.85, 7.29]]}, "notes_on_the_results": {"doubts": ["Above about 300 µΩ·cm, localisation and the functionals' too small gaps matter, so the true value may be far higher."]}, "run_times": ["melting and quenching, on the learned potential PET-MAD-XS, 3 runs (140 atoms): 1,486 to 1,520 s each on 4 vCPUs (AMD EPYC).", "relaxations with the learned potential PET-MAD, and not DFT, 3 runs (140 atoms): 19 to 36 s each on 4 vCPUs (Intel Xeon).", "PBEsol relaxation, in VASP, 7 runs (140 atoms): 771 to 5,228 s each on 32 vCPUs (AMD EPYC, Intel Xeon).", "r²SCAN single point with optical matrix elements, in VASP, 3 runs (140 atoms): 2,239 to 2,955 s each on 32 vCPUs (AMD EPYC).", "PBEsol single point with optical matrix elements, in VASP, 3 runs (140 atoms): 853 to 1,870 s each on 32 vCPUs (AMD EPYC).", "LDA single point with optical matrix elements, in VASP, 3 runs (140 atoms): 1,293 to 1,486 s each on 32 vCPUs (AMD EPYC, Intel Xeon)."]}